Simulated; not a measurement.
{"formula": "Sr2Ru3O8", "space_group": "C2/m", "property": "orbital make-up of the electronic states", "method": {"name": "r²SCAN, with Löwdin's projections of the states", "program": "our DFT code", "known_error": "In our tests on 61 crystals, our DFT code and VASP agreed within 0.05 eV on a centre and 1 point on a share nine times in ten, but another choice of orbitals often changes a share by 10 to 60% of itself, and typically moves a centre by 0.1 eV, or by 0.3 for an early metal's d and 0.7 for a metal's p."}, "notes": ["Our DFT code projects the states on free atoms' orbitals, made orthogonal by Löwdin's method, and our own script averages over energy, so counts and shares are approximate.", "A shell's centre is the mean energy of the middle 80% of its filled states, over all its element's atoms, and its marks are the means around their 10% and 90% points. Its count includes its share of the bonds, so a formally empty shell has one too.", "What a shell has below the lowest energy that is counted, as in the 2s bands of N, O and F, is left out, so its count can be short.", "Energies are from the valence-band top, and states are counted down to −12 eV. A shell may have gaps between its marks, so its centre is a mean and needn't be a level. Weight in a distant band can pull a mark far out, and the centre too.", "The shares of the highest filled and the lowest empty state are means over any states that are degenerate with them. Those within 0.3 eV can differ, since a flatter band nearby can outweigh that state.", "The rest of the states lies in shells that aren't named, such as most elements' outer s, or in no orbital, as between the atoms. Most metals' empty p shells aren't projected on, so their neighbours' counts and shares take in part of that weight.", "The empty d shell of Sr is projected on for the shares, and not for the counts.", "The d shell of Sr is wide enough to take in part of the neighbours' states, so its weight in the filled states can be too high.", "The remaining notes are on the crystal's structure and ground state.", "r²SCAN can choose the wrong magnetic order, or give one to a crystal that really has none."], "caution": "The crystal's structure or ground state is in some doubt; see the notes after the results.", "values": {"filled_shells": {"Ru 4d": {"electrons_per_atom": 5.9, "centre_eV": -3.53, "lower_mark_eV": -6.7, "upper_mark_eV": -0.4}, "O 2p": {"electrons_per_atom": 5.0, "centre_eV": -4.32, "lower_mark_eV": -6.5, "upper_mark_eV": -1.9}}, "shares_within_0.3_eV_of_the_valence_band_top_percent": {"Ru 4d": 70, "O 2p": 26, "Sr 4d": 1, "the rest": 3}, "shares_within_0.3_eV_of_the_conduction_band_bottom_percent": {"Ru 4d": 73, "O 2p": 23, "Sr 4d": 2, "the rest": 3}, "shares_of_the_highest_filled_state_percent": {"Ru 4d": 63, "O 2p": 31, "Sr 4d": 1, "the rest": 5}, "shares_of_the_lowest_empty_state_percent": {"Ru 4d": 73, "O 2p": 21, "Sr 4d": 2, "the rest": 4}}, "structure": {"cell": {"a": 11.507, "b": 6.345, "c": 5.272, "beta": 110.9}, "sites": [["Sr", "4i", 0.2804, 0, 0.8296], ["Ru", "2a", 0, 0, 0], ["Ru", "4h", 0, 0.2569, 0.5], ["O", "4i", 0.0929, 0, 0.4059], ["O", "4i", 0.3993, 0, 0.529], ["O", "8j", 0.0982, 0.2154, 0.8869]], "relaxed_in": "r²SCAN", "starting_structure": "a calculated one, made by putting other elements into a structure from the Materials Project or the Crystallography Open Database and relaxing it with the learned potential PET-OMat"}, "ground_state": {"method": "r²SCAN", "program": "our DFT code", "energy_above_hull_meV_per_atom": 39, "magnetic_order": "antiferromagnetic"}, "notes_on_the_results": {"notes": ["The remaining notes are on the crystal's structure and ground state.", "Without a U, the gap in r²SCAN of a compound with moments on an open d shell can be several times too narrow.", "The ground state leaves out spin–orbit coupling, which is strong on Ru, and can change or remove the moments, and with them the order and any gap."]}, "run_times": {"this_property": ["Our DFT code, r²SCAN single point with density of states, 2 runs (26 atoms, 90 k-points, 495-point k-mesh for the density of states, spin-polarised): 3.0 to 3.1 min each on 16 vCPUs (AMD EPYC).", "Of these, the runs added for the analysis of the shells (methods run: r²SCAN) used 49 vCPU-minutes.", "Of these, the runs added for the analysis of the band edges (methods run: r²SCAN) used 50 vCPU-minutes.", "A calculation may also rest on runs that weren't added for it."]}}